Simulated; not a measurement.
{"formula": "Cs2NbO4H", "space_group": "Cmc2_1", "property": "effective masses", "method": {"name": "r²SCAN without spin–orbit coupling or phonons, as the bare bands' conductivity masses, averaged over each edge's carriers at 300 K", "program": "The DFT code and BoltzTraP2 26.3.1", "known_error": "We have no test on bands as narrow as its holes', whose masses depend strongly on the functional, and whose real carriers often hop as small polarons, while in our tests the electrons' masses of 12 semiconductors were 8% off HSE06's."}, "notes": ["A carrier's mass is the harmonic mean over directions.", "The distance to the next band is the least at one k-point, among the states within 0.1 eV of the edge.", "Coordinates of k are in the reciprocal axes of the conventional cell.", "The remaining notes are on the crystal's structure and ground state.", "In a wide-gap oxide of Ti, V, Nb, Ta, Mo or W, the gap in r²SCAN is typically 0 to 15% below the measured edge of absorption, by our tests."], "caution": "The crystal's structure or ground state is in some doubt; see the notes after the results.", "values": {"electron_mass_mₑ": 0.58, "electron_masses_by_direction_mₑ": {"along b": 0.55, "along a": 0.59, "along c": 0.59}, "electron_density_of_states_mass_mₑ": 0.57, "effective_density_of_conduction_states_at_300_K_per_cm3": 1.1e+19, "conduction_bottom_at": "Γ", "distance_to_the_next_conduction_band_eV": 0.7, "hole_mass_mₑ": 15, "hole_masses_by_direction_mₑ": {"along a": 11, "along c": 15, "along b": 25}, "hole_density_of_states_mass_mₑ": 14, "effective_density_of_valence_states_at_300_K_per_cm3": 1.3e+21, "valence_top_at": "near k = (0.33, 0, 0)", "distance_to_the_next_valence_band_eV": 0.0}, "structure": {"cell": {"a": 5.464, "b": 12.41, "c": 11.427}, "sites": [["Cs", "4a", 0, -0.0315, 0], ["Cs", "4a", 0, 0.3491, 0.279], ["Nb", "4a", 0, 0.3572, 0.6716], ["O", "4a", 0, 0.2107, 0.669], ["O", "4a", 0, 0.4111, 0.5237], ["O", "8b", 0.2188, 0.0916, 0.2492], ["H", "4a", 0, 0.0915, 0.2463]], "relaxed_in": "r²SCAN", "starting_structure": "a calculated one from the Open Quantum Materials Database"}, "ground_state": {"method": "r²SCAN", "program": "dft", "energy_above_hull_meV_per_atom": 50, "magnetic_order": "none"}, "notes_on_the_results": {"notes": ["The remaining notes are on the crystal's structure and ground state.", "The crystal's relaxation moved far from the starting structure."]}, "run_times": {"this_property": ["r²SCAN single point with band energies, 5 runs (16 atoms, 24 k-points): from 11 s (bands at 34 k-points) to 51 s (bands at 320 k-points) on 16 vCPUs (Intel Xeon), summing to 2.6 min.", "r²SCAN single point with band energies, 2 runs (16 atoms, 24 k-points): 17 s (bands at 1 k-point) and 21 s (bands at 9 k-points) on 4 vCPUs (Intel Xeon).", "BoltzTraP2, band interpolation and Boltzmann transport (16 atoms, 9 bands, 293 irreducible k-points): 13 s on 4 vCPUs (AMD EPYC).", "Together these used 44 vCPU-minutes."]}}